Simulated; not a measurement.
{"formula": "GdTcSi", "space_group": "P4/nmm", "property": "Mössbauer parameters", "of": {"nucleus": "155Gd"}, "method": {"name": "r²SCAN", "program": "dft", "known_error": "In our tests its isomer shifts missed 17 measured ones by 0.02 mm/s on average, of a range of 0.7."}, "notes": ["The parameters are for atoms at rest. Velocities are for the γ ray of 86.5 keV. The coupling is eQVzz, for the ground level's tabulated quadrupole moment Q of +1270 mb (Stone, IAEA, INDC(NDS)-0833, 2021).", "The isomer shift is against a source in SmPd₃, from the density at the nucleus by a straight line that is fitted to the measured shifts of 17 sites. Thirteen of those sites are in closely related silicides, and none is in an oxide. In our tests on three metals, Vzz was 0.4 to 1.6 times the measured one.", "Spin–orbit coupling is left out, which can move the gradients at and beside Gd. In our tests it moved some heavy elements' by next to nothing, and Bi's in Bi₂Se₃ by over half.", "The gradients are those of the magnetic state, whose order, uneven filling of the orbitals or slight distortion can give a site a gradient or an asymmetry that the structure's symmetry forbids.", "The remaining notes are on the crystal's structure and ground state.", "r²SCAN can choose the wrong magnetic order in a metal."], "values": {"sites": {"Gd": {"isomer_shift_mm_per_s": 0.32, "quadrupole_coupling_mm_per_s": -3.01, "Vzz_1e21_V_per_m2": -6.84, "asymmetry": 0, "Vzz_axis": "along c (towards a neighbouring Si)"}}}, "structure": {"origin_choice": 2, "cell": {"a": 4.358, "c": 6.37}, "sites": [["Gd", "2c", 0.25, 0.25, 0.3122], ["Tc", "2a", 0.75, 0.25, 0], ["Si", "2c", 0.25, 0.25, 0.8207]], "relaxed_in": "r²SCAN", "starting_structure": "a guess, made by putting other elements into another crystal's structure, and relaxing or resizing it with learned potentials"}, "ground_state": {"method": "r²SCAN", "program": "dft", "energy_above_hull_meV_per_atom": 39, "magnetic_order": "antiferromagnetic"}, "notes_on_the_results": {"notes": ["No hyperfine field is given, since in our tests at Eu and Gd its contact part was 3 to 8 times the whole measured field."]}, "run_times": {"this_property": ["r²SCAN single point with electric field gradients, 2 runs (12 atoms, spin-polarised): 18 s (384 k-points) and 36 s (768 k-points) on 16 vCPUs (Intel Xeon)."]}}